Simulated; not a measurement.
{"formula": "La2GaN3", "space_group": "C2/c", "property": "surface energy and band edges", "of": {"face": "(1 0 -1)", "termination": "LaGa, with LaN2 at 0.43 Å beneath it as cut"}, "method": {"name": "r²SCAN on a slab, with HSE06 for the band edges that are marked so", "program": "dft", "known_error": "In our tests on ten faces, ionisation energies were on average 0.4 eV off in HSE06 and 0.8 in r²SCAN, and up to 1.1 and 1.7 too low (MgO), and seven faces' affinities 0.3 and 0.4 eV off on average, and up to 0.9 and 1.2; the surface energy is untested."}, "notes": ["The cut breaks 16.9 La–N (2.50 to 3.27 Å) and 2.8 Ga–N (1.91 Å) bonds per nm², for the two new faces together.", "The slab is bare and stoichiometric. A learned potential (PET-OMat) chose its cut and starting positions, from which r²SCAN relaxed it, with its middle held. A reconstruction may have been missed.", "The remaining notes are on the crystal's structure and ground state.", "The gap in r²SCAN is typically 20 to 30% too narrow, by our tests."], "caution": "Some of these results are doubtful; see the notes after them.", "values": {"surface_energy_J_per_m2": 1.02, "ionisation_energy_eV": 3.36, "electron_affinity_eV": 1.28, "ionisation_energy_hse06_eV": 3.68, "electron_affinity_hse06_eV": 1.05, "gap_at_face_eV": 2.08, "tensile_surface_stress_averaged_over_directions_N_per_m": 0.7, "outer_atoms_move_out_from_slab_middle_A": {"La": -0.37, "Ga": -0.32}}, "structure": {"cell": {"a": 5.714, "b": 10.932, "c": 11.993, "beta": 93.48}, "sites": [["La", "8f", 0.2391, 0.1053, 0.4252], ["La", "8f", 0.2395, 0.2068, 0.8491], ["Ga", "8f", 0.2308, 0.4985, 0.3372], ["N", "4e", 0, 0.5982, 0.25], ["N", "4e", 0, 0.9926, 0.25], ["N", "8f", 0.1741, 0.3229, 0.3703], ["N", "8f", 0.2176, 0.1005, 0.0286]], "relaxed_in": "r²SCAN", "starting_structure": "a calculated one from the Materials Project", "slab": {"atoms": 144, "thickness_A": 15.8, "surface_cell": {"a": 10.93, "b": 12.97, "gamma": 90.0}}}, "ground_state": {"method": "r²SCAN", "program": "dft", "energy_above_hull_meV_per_atom": 0, "magnetic_order": "none"}, "notes_on_the_results": {"notes": ["The surface stress isn't converged with thickness: a thinner slab gives 0.9 N/m."]}, "run_times": {"this_property": ["The learned potential PET-OMat, first guess at the structure, which DFT may not use (24 atoms): 13 s on 4 vCPUs (AMD EPYC).", "The learned potential PET-OMat, screening and relaxations of candidate slabs, 4 runs: from 64 s (at most 128 atoms, 1 face) to 6.9 min (at most 128 atoms, 16 faces) on 16 vCPUs, summing to 15 min.", "r²SCAN relaxation in a fixed cell, 8 runs (cell with vacuum): from 17 s (24 atoms, 9 k-points, 7 steps) to 2.4 min (144 atoms, 4 k-points, 6 steps) on 16 vCPUs (AMD EPYC), summing to 6.5 min.", "r²SCAN single point, 11 runs (cell with vacuum): from 10 s (24 atoms, 16 k-points) to 85 s (144 atoms, 4 k-points) on 16 vCPUs (AMD EPYC), summing to 5.4 min.", "r²SCAN single point, 4 runs (24 atoms): from 16 s (6 k-points, cell with vacuum) to 28 s (40 k-points) on 4 vCPUs (AMD EPYC), summing to 92 s.", "r²SCAN single point with band energies, 4 runs (cell with vacuum): from 48 s (48 atoms, 16 k-points, bands at 29 k-points) to 2.7 min (144 atoms, 4 k-points, bands at 12 k-points) on 16 vCPUs (AMD EPYC), summing to 6.0 min.", "r²SCAN single point with band energies, 2 runs (24 atoms, bands at 1 k-point): 17 s (30 k-points) and 17 s (24 k-points) on 4 vCPUs (AMD EPYC).", "HSE06 single point with band energies (24 atoms, 30 k-points, bands at 3 k-points): 36 s on 16 vCPUs (AMD EPYC).", "HSE06 single point, 4 runs (cell with vacuum): from 27 s (24 atoms, 6 k-points) to 2.3 min (96 atoms, 2 k-points) on 16 vCPUs (AMD EPYC), summing to 6.0 min.", "Together these used 11 vCPU-hours.", "These runs were for 4 cuts of its faces together."]}}